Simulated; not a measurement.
{"formula": "CsMnGaF6", "space_group": "Imma", "property": "orbital make-up of the electronic states", "method": {"name": "r²SCAN+U (U = 1.7 eV on Mn), with Löwdin's projections of the states", "program": "our DFT code", "known_error": "In our tests on eleven compounds of Cr to Ni, VASP's U, which acts on other orbitals than our DFT code's, gave the d states 1 to 9 points more of the valence edge, in one made the lowest empty state another band's, and moved the d states' centre up by up to 0.4 eV and the anion's p down by up to 0.6 in the five where those were compared, while another choice of orbitals often changes a share by 10 to 60% of itself."}, "notes": ["Our DFT code projects the states on free atoms' orbitals, made orthogonal by Löwdin's method, and our own script averages over energy, so counts and shares are approximate.", "A shell's centre is the mean energy of the middle 80% of its filled states, over all its element's atoms, and its marks are the means around their 10% and 90% points. Its count includes its share of the bonds, so a formally empty shell has one too.", "What a shell has below the lowest energy that is counted, as in the 2s bands of N, O and F, is left out, so its count can be short.", "Energies are from the valence-band top, and states are counted down to −12 eV, or −17 for Cs 5p and Ga 4s. A shell may have gaps between its marks, so its centre is a mean and needn't be a level. Weight in a distant band can pull a mark far out, and the centre too.", "The U lowers the filled states of the shell that it acts on and raises the empty ones, so these figures depend on its size.", "The shares of the highest filled and the lowest empty state are means over any states that are degenerate with them. Those within 0.3 eV can differ, since a flatter band nearby can outweigh that state.", "The empty d shell of Cs isn't projected on, so the other atoms' shares take in part of that weight.", "These states are calculated without spin–orbit coupling, which would split Cs 5p.", "The remaining notes are on the crystal's structure and ground state.", "In our tests on five chlorides and bromides, the gap in r²SCAN with a U was up to 1.5 eV too narrow. We have tested no fluoride, whose gap may be several eV too narrow.", "r²SCAN+U can choose the wrong magnetic order, or give one to a crystal that really has none."], "caution": "Some of these results are doubtful; see the notes after them.", "structure": {"cell": {"a": 7.428, "b": 7.467, "c": 10.44}, "sites": [["Cs", "4e", 0, 0.25, 0.6196], ["Mn", "4a", 0, 0, 0], ["Ga", "4c", 0.25, 0.25, 0.25], ["F", "4e", 0, 0.25, 0.2966], ["F", "4e", 0, 0.25, 0.9143], ["F", "16j", 0.214, 0.0715, 0.1266]], "relaxed_in": "r²SCAN+U (U = 1.7 eV on Mn)", "starting_structure": "a calculated one from the Alexandria database"}, "values": {"filled_shells": {"Cs 5p": {"electrons_per_atom": 6.0, "centre_eV": -7.44, "lower_mark_eV": -7.6, "upper_mark_eV": -6.8}, "Mn 3d": {"electrons_per_atom": 5.1, "centre_eV": -1.72, "lower_mark_eV": -5.0, "upper_mark_eV": -0.1}, "Ga 4s": {"electrons_per_atom": 0.4, "centre_eV": -8.24, "lower_mark_eV": -8.8, "upper_mark_eV": -6.4}, "Ga 4p": {"electrons_per_atom": 0.6, "centre_eV": -6.2, "lower_mark_eV": -7.6, "upper_mark_eV": -4.7}, "F 2p": {"electrons_per_atom": 5.7, "centre_eV": -4.53, "lower_mark_eV": -6.6, "upper_mark_eV": -3.4}}, "shares_within_0.3_eV_of_the_valence_band_top_percent": {"Mn 3d": 70, "F 2p": 27, "the rest": 3}, "shares_within_0.3_eV_of_the_conduction_band_bottom_percent": {"Ga 4s": 20, "F 2p": 6, "Mn 3d": 1, "Ga 4p": 1, "the rest": 73}, "shares_of_the_highest_filled_state_percent": {"Mn 3d": 69, "F 2p": 28, "the rest": 3}, "shares_of_the_lowest_empty_state_percent": {"Ga 4s": 18, "F 2p": 4, "Mn 3d": 1, "the rest": 77}}, "ground_state": {"method": "r²SCAN+U", "program": "our DFT code", "energy_above_hull_meV_per_atom": 7, "magnetic_order": "antiferromagnetic"}, "notes_on_the_results": {"notes": ["The highest energy at which Cs 5p holds most of the states is −7.29 eV, with no empty range between that and the next filled states.", "The rest of the states lies in shells that aren't named, such as most elements' outer s, or in no orbital, as between the atoms. At the conduction-band bottom it is so large that the named shells are a poor description. Most metals' empty p shells aren't projected on, so their neighbours' counts and shares take in part of that weight.", "The remaining notes are on the crystal's structure and ground state.", "The crystal lies 7 meV per atom above another structure of this formula, one built by analogy with a form of CsAgGaF₆, in space group Pnma."]}, "run_times": {"this_property": ["Our DFT code, r²SCAN+U single point with density of states (18 atoms, 5×5×5 k-mesh, 11×11×11 k-mesh for the density of states, spin-polarised): 3.2 min on 16 vCPUs (Intel Xeon)."]}}